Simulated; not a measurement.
{"formula": "Tl3BiPu2S6", "space_group": "C2/m", "property": "band gap", "method": {"name": "HSE06, without phonons or spin–orbit coupling", "program": "dft", "known_error": "We have no test on such magnets, and in our tests on four magnetic dioxides of actinides HSE06 missed the measured gap by 0.3 eV on average."}, "notes": ["Whether the gap is direct is judged in the zone of the magnetic cell, which is twice as large as the crystal's primitive cell and folds its bands.", "Spin–orbit coupling, which is left out, may narrow this gap.", "In our tests on 266 insulators with bismuth, it took 0.45 eV off the gap in the median, and up to 1.7.", "HSE06 with spin–orbit coupling isn't set up here for magnets.", "The remaining notes are on the crystal's structure and ground state.", "A partly filled 5f shell has several states in r²SCAN, and a calculation can end in one that is up to 0.1 eV per atom above the lowest, with another gap and another ranking of the magnetic orders.", "r²SCAN puts the filled 5f levels of plutonium too high and the empty ones too low, so the real gap may be much wider than r²SCAN's.", "The ground state's two gaps alone don't show whether spin–orbit coupling has inverted the bands.", "r²SCAN+rVV10 can choose the wrong magnetic order, or give one to a crystal that really has none."], "caution": "The crystal's structure or ground state is in some doubt; see the notes after the results.", "values": {"band_gap_eV": 1.83, "gap_type": "direct", "least_direct_gap_eV": 1.83, "band_gap_with_spin_orbit_eV": null}, "structure": {"cell": {"a": 7.077, "b": 12.419, "c": 7.733, "beta": 108.12}, "sites": [["Tl", "2a", 0, 0, 0], ["Tl", "4g", 0, 0.3329, 0], ["Bi", "2d", 0, 0.5, 0.5], ["Pu", "4h", 0, 0.1665, 0.5], ["S", "4i", 0.2306, 0, 0.7057], ["S", "8j", 0.2367, 0.3323, 0.7046]], "relaxed_in": "r²SCAN+rVV10", "starting_structure": "a calculated one from the Alexandria database"}, "ground_state": {"method": "r²SCAN+rVV10", "program": "dft", "energy_above_hull_meV_per_atom": 0, "band_gap_eV": 0.77, "band_gap_with_spin_orbit_eV": 0.33, "magnetic_order": "antiferromagnetic"}, "notes_on_the_results": {"notes": ["The remaining notes are on the crystal's structure and ground state.", "The ground state's moments on plutonium are the spins alone, without the orbital moments that spin–orbit coupling brings. The real moments on plutonium, and their order, may be quite different, or they may vanish."]}, "run_times": {"this_property": ["HSE06 single point with band energies, 2 runs (24 atoms, 12 k-points, bands at 3 k-points, spin-polarised): 12 to 20 min each on 32 vCPUs (Intel Xeon).", "PBEsol+U single point, 2 runs (24 atoms, 4 k-points, spin-polarised): 36 to 37 s each on 4 vCPUs (Intel Xeon).", "PBEsol+U search for the lowest filling of the orbitals (24 atoms, 4 k-points, spin-polarised, light settings): 5.0 min on 4 vCPUs (Intel Xeon).", "Together these used 17 vCPU-hours."]}}